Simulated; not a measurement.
{"formula": "TiNb3C2As2", "space_group": "P3m1", "property": "relaxed structure and formation energy", "method": {"name": "r²SCAN", "program": "dft", "known_error": "On compounds other than oxides and halides in our tests, it missed measured formation enthalpies by 0.06 eV per atom and volumes by 1.6% on average. Its competing phases and elements may have used any of our builds. Put on one zero, their energies agreed within 0.13 meV per atom in nine of ten, but about one magnetic run in fifty ended in another state."}, "notes": ["A learned potential took the relaxation's first steps, and DFT finished it. No distortion of lower symmetry was looked for, except any that an order of spins or orbitals brings, so the crystal may be unstable against one.", "In our tests the cohesive energies of 22 transition metals missed by 0.4 eV per atom on average, and a compound carries its elements' errors in proportion.", "The states at the Fermi level are averaged over about 0.1 eV.", "A label such as Nb1 counts that element's sites, in the structure's order.", "The formation energy is relative to ω-Ti (lower in r²SCAN than its usual form), bcc Nb, graphite and black As (not its usual form).", "Our list of phases has no other structure of this formula, so none was compared."], "values": {"formation_energy_eV_per_atom": -0.84, "energy_above_hull_meV_per_atom": 6, "cohesive_energy_eV_per_atom": 6.46, "band_gap_eV": 0.0, "states_at_fermi_level_per_eV_per_atom": 0.26, "unenhanced_sommerfeld_coefficient_mJ_per_K2_per_mol_of_atoms": 0.61, "density_g_per_cm3": 7.38, "volume_Å3_per_atom": 14.07, "magnetic_order": "none", "dimensions_of_bonding": 3, "is_polar": true, "nearest_neighbours_Å": {"Ti–C": 2.19, "Nb–C": 2.22, "Ti–As": 2.62, "Nb–As": 2.65}, "neighbours": {"Ti": "3 C at 2.19 Å, 3 As at 2.62 Å, 3 Nb at 2.94 Å and 6 Ti at 3.31 Å [TiC₃As₃ octahedron, angles 78 to 98°]", "Nb1 and Nb2": "3 C at 2.22 to 2.23 Å, 3 As at 2.65 to 2.67 Å and 9 Nb at 2.98 to 3.31 Å [NbC₃As₃ octahedron, angles 77 to 96°]", "Nb3": "3 C at 2.24 Å, 3 As at 2.66 Å, 3 Ti at 2.94 Å and 6 Nb at 3.31 Å [NbC₃As₃ octahedron, angles 77 to 95°]", "C1": "6 Nb (3 at 2.22 and 3 at 2.23 Å)", "C2": "3 Ti at 2.19 Å and 3 Nb at 2.24 Å", "As1": "6 Nb (3 at 2.66 and 3 at 2.67 Å)", "As2": "3 Ti at 2.62 Å and 3 Nb at 2.65 Å"}, "lowest_mixture_of_other_formulas": [{"formula": "Ti2Nb4C3As3", "space_group": "C2/c", "share_of_atoms": 0.75, "formation_energy_eV_per_atom": -0.877, "structure_is_from": "OQMD"}, {"formula": "Nb2CAs", "space_group": "P6_3/mmc", "share_of_atoms": 0.25, "formation_energy_eV_per_atom": -0.753, "structure_is_from": "the Materials Project"}], "energy_above_that_mixture_meV_per_atom": 6}, "structure": {"cell": {"a": 3.31, "c": 11.867}, "sites": [["Ti", "1a", 0, 0, 0], ["Nb", "1a", 0, 0, 0.3067], ["Nb", "1b", "1/3", "2/3", 0.4991], ["Nb", "1b", "1/3", "2/3", 0.8115], ["C", "1c", "2/3", "1/3", 0.4032], ["C", "1c", "2/3", "1/3", 0.9099], ["As", "1a", 0, 0, 0.6558], ["As", "1b", "1/3", "2/3", 0.1515]], "relaxed_in": "r²SCAN", "before_relaxation": {"source": "a calculated one from the Open Quantum Materials Database", "space_group": "P3m1", "cell": {"a": 3.309, "c": 12.006}, "sites": [["Ti", "1a", 0, 0, 0], ["Nb", "1a", 0, 0, 0.307], ["Nb", "1b", "1/3", "2/3", 0.4998], ["Nb", "1b", "1/3", "2/3", 0.8132], ["C", "1c", "2/3", "1/3", 0.4036], ["C", "1c", "2/3", "1/3", 0.9108], ["As", "1a", 0, 0, 0.6568], ["As", "1b", "1/3", "2/3", 0.1509]]}}, "notes_on_the_results": {"notes": ["The hull is built from a list of measured and predicted phases of these elements, in the same method. Most of those were relaxed by a learned potential and then loosely by DFT, which in a few left the potential's cell as it was. Where a further search of such a phase's structure and magnetic order ended lower and lowers the hull, that result counts.", "Through its 3 C and 3 As, Ti shares a face with 1 Nb, edges with 6 Ti and 3 Nb, and corners with 9 Nb. Through its 3 C and 3 As, Nb1 shares a face with 1 Ti, edges with 9 Nb, and corners with 6 Ti and 3 Nb (Nb–C–Nb 180°). Through its 3 C and 3 As, Nb2 shares a face with 1 Nb, edges with 9 Nb, and corners with 9 Nb (Nb–C/As–Nb 138 to 180°). Through its 3 C and 3 As, Nb3 shares a face with 1 Nb, edges with 3 Ti and 6 Nb, and corners with 3 Ti and 6 Nb (Nb–As–Nb 138°).", "No lower state came from starting with parallel or opposed spins."]}, "run_times": {"relaxation_and_ground_state": ["The learned potential PET-MAD, first guess at the structure, which DFT may not use (8 atoms): 11 s on 4 vCPUs (AMD EPYC).", "r²SCAN single point, 8 runs (8 atoms): from 8 s (324 k-points, light settings) to 18 s (972 k-points) on 4 vCPUs (AMD EPYC), summing to 98 s.", "r²SCAN single point, 3 runs (16 atoms, spin-polarised, light settings): from 9 s (216 k-points) to 24 s (288 k-points) on 16 vCPUs (AMD EPYC), summing to 50 s.", "r²SCAN relaxation (8 atoms, 450 k-points, 5 steps): 8 s on 16 vCPUs (AMD EPYC).", "r²SCAN single point with band energies (8 atoms, 576 k-points, bands at 230 k-points): 10 s on 16 vCPUs (AMD EPYC).", "Together these used 25 vCPU-minutes."]}}